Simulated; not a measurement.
{"what": "The least recoil energy that knocks O off a surface, as in sputtering and in the ion step of plasma atomic layer etching", "surface": "bare Cu(111), then modified (added O: 4 in the cell, or 6.1 per nm²)", "kick": "It's given to the O atom, along the outward normal.", "series": "Other records change the material, its ending, the modifier, its coverage, the kicked atoms or the angle.", "method": "Born–Oppenheimer molecular dynamics in plane-wave PAW DFT, with r²SCAN in VASP, a cutoff of 400 eV and no dipole correction. It has a shifted 2×2 mesh, Gaussian smearing of 0.2 eV, whose free energy it follows, and the PAW files Cu and O.", "search": "The kicked atoms are given one common velocity, and the rest start still, at 0 K. Velocity Verlet moves them on VASP's forces, with no thermostat and a time step that keeps each move under about 0.1 Å. As bonds stretch, the electrons are solved again from spin-polarised starts, and a lower state is taken. A trial near the threshold then goes back to about where that state became the lower. The energy that it still gains is added to the outward motion of the kicked atoms and their ligands. A trial ends once the leading atom has turned back, or has come clear, with whatever it carries, by 2.5 Å more than the covalent radii's sum and at least 4 Å, or by 0.8 Å less once it's over the whole slab and pulled by under 0.2 eV/Å. One that does neither in 1.6 ps or 700 steps, or that nears the slab's next image, counts as not leaving. One that is clear counts as leaving if it has energy to spare. That is its kinetic energy along the normal, less the binding that remains and the numerical drift of the total energy, of which a hot molecule, or one with atoms that weren't kicked, is charged only its rise's share. The binding comes from the slab and the fragment calculated apart, each neutral and as it stands. Kicks are tried until one that takes it off and one that doesn't lie within 6%. That assumes that a stronger kick never does less, which can fail where the atom runs into others or can take them with it. Where that seemed likely, a weaker kick was tried too.", "limits": "This is one site and one direction, and counts only the first flight. What leaves is taken to be neutral, and the electrons stay in their lowest state that was found. Their total spin is free to change, which a real flight may be too quick for, and would then cost more. There are no vibrations, which would spread the threshold, and no spin–orbit coupling, which would lower it for a heavy open-shell atom. It isn't the ion energy at which sputtering begins, since an ion passes on only part of its energy, and that has to be turned outwards.", "check_against_measurements": "Three thresholds in r²SCAN were checked against electron-beam damage. A threshold's largest part is the energy to free an atom, which was checked by 24 elements' cohesive energies, without zero-point or spin–orbit terms. In r²SCAN those are a mean of 0.36 eV (6%) off, and the differences between elements 0.51 eV (25%), of which 94% have the right sign. The three thresholds meet the marks that were set beforehand, but those differences miss theirs, of 20%, so a comparison between elemental solids is rough. Its bonds to other elements weren't checked.", "slab": "Cu₆₀O₄, over 66 Å². The slab was cut from the bulk crystal, with 5 atomic layers. The lowest 2 are held at the bulk's places. The modified layer is the lowest, in r²SCAN+rVV10 in our DFT code, of those that learned potentials proposed after 7,297 trial structures. A plasma leaves a layer that is less ordered, and often thicker. Its lattice is r²SCAN+rVV10's, from our DFT code. Its free atoms were relaxed in r²SCAN in VASP, to a largest force of 0.04 eV/Å.", "threshold_in_r²SCAN": {"eV": 4.67, "between_eV": [4.54, 4.79], "found": "as the middle of those two kicks, to within 2.7%", "the_O_leaves_just_above_it_as": "O", "ratio_to_the_frozen_removal_energy": 1.04}, "the_kicked_atoms": {"about": "In r²SCAN, before the kick. Bonds are judged by distance, up to 1.25 times the covalent radii's sum, but none is counted between a compound's cations, and only one for an H on a non-metal. Bader's charges scatter by about 0.1 e between like atoms.", "kicked_mass_Da": 16.0, "depth_of_the_O_under_the_highest_atom_Å": 0.0, "bonds_to_the_rest_Å": {"O–Cu": [1.87, 1.87, 1.87]}, "Bader_charges_e": {"the_kicked_O": -0.93, "mean_of_the_atoms_that_hold_it": {"Cu": 0.28}}}, "frozen_removal_energy": {"about": "The energy to take the kicked atoms far away with every atom frozen, theirs and the slab's, as single points on the r²SCAN structure. The slab and the free atoms are each neutral, and each the lowest that a few starting spins led to. The other methods start from r²SCAN's electronic states, and only rVV10 has long-range dispersion. Nothing relaxes, so it's more than a desorption energy.", "eV": {"r²SCAN": 4.48, "r²SCAN+rVV10": 4.59, "PBEsol": 5.06, "RPBE": 3.98}, "the_methods": "agree that it costs energy", "spread_eV": 1.08, "spread_%_of_r²SCAN's": 24.1, "moments_in_r²SCAN_μB": {"free O": 2, "the slab that is left": 0.0}}, "trials_in_r²SCAN": [{"kick_eV": 4.54, "outcome": "the O turned back", "after_fs": 163, "steps_calculated": 61, "highest_rise_Å": 2.38, "drift_of_the_total_energy_%_of_the_kick": 0.1}, {"kick_eV": 4.79, "outcome": "O leaves", "after_fs": 76, "steps_calculated": 33, "highest_rise_Å": 2.54, "kinetic_energy_along_the_normal_eV": 0.22, "binding_that_remains_eV": 0.1, "spare_eV": 0.11, "gained_by_changes_of_spin_state_eV": 0.06, "drift_of_the_total_energy_%_of_the_kick": 0.2}, {"kick_eV": 6.568, "outcome": "O leaves", "after_fs": 38, "steps_calculated": 27, "highest_rise_Å": 2.4, "kinetic_energy_along_the_normal_eV": 2.13, "binding_that_remains_eV": 0.15, "spare_eV": 1.98, "drift_of_the_total_energy_%_of_the_kick": 0.1}], "the_slowest_flight_that_left": {"about": "In r²SCAN, after the kick of 4.79 eV. The rise, the kinetic energy and the pull are along the normal, for the centre of mass of the kicked atoms with any ligands that hung on them, less any that have broken away. Their moment is that within the PAW spheres, which hold only part of it.", "columns": ["fs", "rise_Å", "kinetic_energy_eV", "the_cell's_potential_energy_eV", "pull_back_eV_per_Å", "moment_μB"], "rows": [[7.44, 0.53, 3.4, 1.39, 4.14, 0.0], [17.3, 1.06, 1.69, 3.01, 2.18, 0.95], [31.3, 1.58, 0.79, 3.85, 1.22, 1.25], [49.21, 2.04, 0.4, 4.28, 0.55, 1.41], [76.21, 2.54, 0.22, 4.5, 0.2, 1.48]], "hardest_pull_eV_per_Å": 4.36, "at_a_rise_of_Å": 0.71, "as_O_comes_clear": {"angle_from_the_normal_deg": 13, "kinetic_energy_of_its_sideways_motion_eV": 0.01, "kinetic_energy_of_the_slab_eV": 0.07, "largest_move_of_an_atom_of_the_slab_Å": 0.18}}, "least_energy_of_a_particle_that_could_give_the_kick": {"about": "By the kinematics of one elastic head-on collision, from the r²SCAN threshold. They hold only for one direct hit from behind the atom, as by an electron that has crossed a thin foil, and aren't thresholds for a plasma's ions.", "an_ion_eV": {"He": 7.29, "Ne": 4.73, "Ar": 5.71, "Kr": 8.66, "Xe": 12.0}, "an_electron_keV": 33.0}, "tests_of_the_method": {"The frozen removal energy in r²SCAN on a shifted 4×4 mesh": {"eV": 4.48, "difference_eV": 0.01, "difference_%": 0.1}}, "structure": {"about": "In Å, with atoms counted from 0.", "cell": [[8.721, 0.0, 0.0], [-4.36, 7.553, 0.0], [0.0, 0.0, 23.4]], "symbols": ["Cu", "Cu", "Cu", "Cu", "Cu", "Cu", "Cu", "Cu", "Cu", "Cu", "Cu", "Cu", "Cu", "Cu", "Cu", "Cu", "Cu", "Cu", "Cu", "Cu", "Cu", "Cu", "Cu", "Cu", "Cu", "Cu", "Cu", "Cu", "Cu", "Cu", "Cu", "Cu", "Cu", "Cu", "Cu", "Cu", "Cu", "Cu", "Cu", "Cu", "Cu", "Cu", "Cu", "Cu", "Cu", "Cu", "Cu", "Cu", "Cu", "Cu", "Cu", "Cu", "Cu", "Cu", "Cu", "Cu", "Cu", "Cu", "Cu", "Cu", "O", "O", "O", "O"], "positions": [[-1.454, 2.518, 2.0], [-1.454, 5.035, 2.0], [-3.634, 6.294, 2.0], [0.727, 1.259, 2.0], [0.727, 3.776, 2.0], [2.907, 0.0, 2.0], [2.907, 2.518, 2.0], [2.907, 5.035, 2.0], [0.727, 6.294, 2.0], [5.087, 1.259, 2.0], [5.087, 3.776, 2.0], [7.267, 0.0, 2.0], [-0.727, 1.259, 4.056], [-0.727, 3.776, 4.056], [-2.907, 5.035, 4.056], [1.454, 0.0, 4.056], [1.454, 2.518, 4.056], [-0.727, 6.294, 4.056], [3.634, 1.259, 4.056], [3.634, 3.776, 4.056], [1.454, 5.035, 4.056], [5.814, 0.0, 4.056], [5.814, 2.518, 4.056], [3.634, 6.294, 4.056], [-0.002, -0.004, 6.132], [-0.004, 2.511, 6.132], [-2.184, 3.775, 6.131], [-2.182, 6.291, 6.135], [2.181, 1.255, 6.131], [-0.003, 5.032, 6.132], [4.357, -0.002, 6.131], [4.359, 2.514, 6.135], [2.179, 3.772, 6.132], [2.177, 6.288, 6.132], [6.538, 1.255, 6.132], [4.361, 5.031, 6.131], [-3.647, 6.283, 8.194], [0.734, 1.25, 8.211], [-1.464, 2.52, 8.211], [-1.456, 5.018, 8.195], [2.899, -0.014, 8.202], [0.723, 3.77, 8.185], [0.716, 6.296, 8.212], [5.085, 1.242, 8.194], [2.893, 2.507, 8.194], [2.914, 5.027, 8.211], [7.263, -0.007, 8.185], [5.079, 3.763, 8.202], [-2.947, 4.967, 10.229], [1.42, 0.018, 10.299], [-0.725, 1.263, 10.247], [-0.773, 3.748, 10.304], [-0.696, 6.274, 10.299], [1.451, 2.464, 10.304], [1.455, 5.039, 10.247], [5.768, -0.029, 10.304], [3.594, 1.191, 10.229], [3.6, 3.794, 10.298], [3.631, 6.24, 10.304], [5.845, 2.498, 10.298], [2.908, 7.556, 11.424], [-2.214, 6.238, 11.385], [4.327, 2.461, 11.384], [0.728, 3.78, 11.424]], "held_atoms": [0, 1, 2, 3, 4, 5, 6, 7, 8, 9, 10, 11, 12, 13, 14, 15, 16, 17, 18, 19, 20, 21, 22, 23], "kicked_atoms": [60], "direction_of_the_kick": [0, 0, 1], "moves_of_over_0.2_Å_by_the_end_of_the_trial_at_4.79_eV": {"O 60": [-0.07, -0.18, 2.54]}}, "run_times": ["r²SCAN relaxation in VASP (64 atoms): 1,570 s on 32 vCPUs (AMD EPYC).", "single point in VASP (r²SCAN), 6 runs (63 to 64 atoms): 359 to 1,523 s each on 32 vCPUs (AMD EPYC).", "single points of a free atom or molecule in VASP, in several spin states (r²SCAN) (1 atoms): 37 s on 16 vCPUs (AMD EPYC).", "a leg of a r²SCAN trajectory in VASP, 10 runs (64 atoms): 1,620 to 10,751 s each on 32 vCPUs (AMD EPYC, Intel Xeon).", "single points in VASP (r²SCAN, r²SCAN+rVV10, PBEsol, RPBE), 2 runs (63 to 64 atoms): 422 to 794 s each on 32 vCPUs (AMD EPYC, Intel Xeon).", "single points of a free atom or molecule in VASP, in several spin states (r²SCAN, r²SCAN+rVV10, PBEsol, RPBE) (1 atoms): 45 s on 16 vCPUs (AMD EPYC).", "r²SCAN single point in VASP, with Bader's charges by critic2 (64 atoms): 392 s on 32 vCPUs (AMD EPYC)."]}